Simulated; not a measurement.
{"formula": "InSn2VCl8", "space_group": "P-1", "property": "refractive index and optical absorption", "method": {"name": "r²SCAN+U+rVV10 by independent particles, moved to HSE06's gap, without excitons, local fields, phonons or spin–orbit coupling", "program": "dft", "known_error": "We have no test on magnets, and in our tests on 54 other crystals with direct gaps over 1.2 eV, it missed the refractive index measured below the gap by 3% on average."}, "notes": ["In a magnet one shift for all transitions is crude, and those within an ion's own shell, which colour many such crystals, are missing.", "HSE06 can hold up moments and open a false gap in a compound that is really a metal, as many with one d electron or a mixed valence are.", "The onsets share the error of HSE06's gap. In our tests on 44 magnetic insulators of 3d metals, HSE06 missed the measured gap, mostly an edge of absorption, by 0.7 eV on average, and was usually too wide.", "Coordinates of k are in the reciprocal axes of the conventional cell.", "The remaining notes are on the crystal's structure and ground state.", "In our tests on five chlorides and bromides, the gap in r²SCAN with a U was up to 1.5 eV too narrow.", "r²SCAN+U+rVV10 can choose the wrong magnetic order, or give one to a crystal that really has none."], "caution": "The crystal's structure or ground state is in some doubt; see the notes after the results.", "values": {"refractive_index_at_long_wavelengths": 2.08, "electronic_permittivity": 4.32, "refractive_index_at_589_nm": 2.19, "refractive_index_at_589_nm_by_polarisation": {"at 35° from a": 2.09, "at 37° from b": 2.2, "at 16° from c": 2.28}, "birefringence_at_long_wavelengths": 0.123, "birefringence_at_589_nm": 0.189, "abbe_number": null, "onset_of_direct_absorption_at_1_per_μm_eV": 2.29, "onset_above_band_gap_eV": 0.11, "onset_of_direct_absorption_at_10_per_μm_eV": 4.64, "direct_absorption_at_589_nm_per_μm": 0, "efficiency_of_an_ideal_solar_cell_0.5_μm_thick_by_direct_absorption_percent": 13.2}, "structure": {"cell": {"a": 6.35, "b": 6.502, "c": 8.199, "alpha": 88.88, "beta": 71.71, "gamma": 96.58}, "sites": [["In", "1a", 0, 0, 0], ["Sn", "2i", 0.3661, 0.4513, 0.2694], ["V", "1b", 0, 0, 0.5], ["Cl", "2i", 0.1, 0.7044, 0.6148], ["Cl", "2i", 0.2115, 0.2109, 0.6365], ["Cl", "2i", 0.2508, 0.5595, 0.0048], ["Cl", "2i", 0.3324, 0.042, 0.2377]], "relaxed_in": "r²SCAN+U+rVV10 (U = 1 eV on V)", "starting_structure": "a calculated one from the Alexandria database"}, "ground_state": {"method": "r²SCAN+U+rVV10", "program": "dft", "energy_above_hull_meV_per_atom": 86, "magnetic_order": "ferromagnetic", "kind_of_order_is_decided_in_this_method": false}, "notes_on_the_results": {"notes": ["Every transition is moved up by 1.02 eV, which makes the least direct gap 2.24 eV, as in HSE06. The band gap in HSE06 is 2.18 eV, and without phonons nothing is absorbed between the two.", "The transition across r²SCAN+U+rVV10's least direct gap, at the zone-boundary point k = (0.5, 0, 0), is forbidden or nearly so: its Kane energy 2|p|²/m is under 0.01 eV. The first transition at that point whose mean Kane energy is 1 eV or more lies 2.82 eV higher.", "Some polarisation reaches 1 per μm at 2.25 eV, and at 3.59 eV all of them do, a spread of 1.34 eV. The first polarisation lies at 21° from c and the last at 17° from c, 37° apart. In between, the strongest absorption falls back to 1.9 per μm, at 2.74 eV.", "Up to 9 eV, the mean ε₂, smoothed by 0.1 eV, has peaks of 0.38 at 2.4 eV, 0.31 at 3.0 eV and 7.3 at 6.7 eV.", "The mean index rises by 0.0213 from 656 to 486 nm, for an Abbe number of 55.9, which doesn't count, since the crystal absorbs at or near those wavelengths.", "Sunlight (AM1.5G) offers 11.0 mA/cm² above the band gap of 2.18 eV, of which a film 500 nm thick on a mirror, with no reflection at its front, absorbs 7.7 by direct transitions. With only the radiative loss of a perfect absorber with that gap, a film's efficiency would be 13.2%.", "The remaining notes are on the crystal's structure and ground state.", "The crystal's relaxation moved far from the starting structure.", "The magnetic order is undecided, since the lowest states are too close to rank with confidence.", "The gap depends on the order: in r²SCAN+U+rVV10 and on the same k-points, another state, with opposed spins and no net moment, has a gap that is 0.10 eV wider."]}, "run_times": {"this_property": ["HSE06 single point with band energies (12 atoms, 24 k-points, bands at 6 k-points, spin-polarised): 55 s on 16 vCPUs (Intel Xeon).", "r²SCAN+U+rVV10 single point with independent-particle optics (12 atoms, 144 k-points, 36-point k-mesh for the optics, 119 bands, k·p interpolation between the k-points, spin-polarised): 59 s on 16 vCPUs (Intel Xeon).", "r²SCAN+U+rVV10 single point with independent-particle optics (12 atoms, 144 k-points, 1 k-point for the optics, 24 empty bands, spin-polarised): 1.9 min on 16 vCPUs (Intel Xeon).", "Together these used 61 vCPU-minutes."]}}